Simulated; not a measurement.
{"formula": "KCoF4", "space_group": "Cmcm", "property": "refractive index and optical absorption", "method": {"name": "r²SCAN+U by independent particles, moved to HSE06's gap, without excitons, local fields, phonons or spin–orbit coupling", "program": "dft", "known_error": "We have no test on magnets, and in our tests on 54 other crystals with direct gaps over 1.2 eV, it missed the refractive index measured below the gap by 3% on average."}, "notes": ["In a magnet one shift for all transitions is crude, and those within an ion's own shell, which colour many such crystals, are missing.", "The onsets share the error of HSE06's gap. In our tests on 44 magnetic insulators of 3d metals, HSE06 missed the measured gap, mostly an edge of absorption, by 0.7 eV on average, and was usually too wide.", "The remaining notes are on the crystal's structure and ground state.", "In our tests on five chlorides and bromides, the gap in r²SCAN with a U was up to 1.5 eV too narrow. We have tested no fluoride, whose gap may be several eV too narrow.", "r²SCAN+U can choose the wrong magnetic order, or give one to a crystal that really has none."], "values": {"refractive_index_at_long_wavelengths": 1.53, "electronic_permittivity": 2.33, "refractive_index_at_589_nm": 1.55, "refractive_index_at_589_nm_by_polarisation": {"along a": 1.52, "along b": 1.61, "along c": 1.52}, "birefringence_at_long_wavelengths": 0.078, "birefringence_at_589_nm": 0.086, "abbe_number": 29, "onset_of_direct_absorption_at_1_per_μm_eV": 4.47, "onset_above_band_gap_eV": 0.1, "onset_of_direct_absorption_at_10_per_μm_eV": 5.33, "direct_absorption_at_589_nm_per_μm": 0, "efficiency_of_an_ideal_solar_cell_0.5_μm_thick_by_direct_absorption_percent": 0.0}, "structure": {"cell": {"a": 3.953, "b": 11.684, "c": 7.676}, "sites": [["K", "4c", 0, 0.2762, 0.25], ["Co", "4a", 0, 0, 0], ["F", "4b", 0, 0.5, 0], ["F", "4c", 0, 0.0378, 0.25], ["F", "8f", 0, 0.153, 0.5484]], "relaxed_in": "r²SCAN+U (U = 2.3 eV on Co)", "starting_structure": "a calculated one, made by putting other elements into a structure from the Materials Project or the Crystallography Open Database and relaxing it with the learned potential PET-OMat"}, "ground_state": {"method": "r²SCAN+U", "program": "dft", "energy_above_hull_meV_per_atom": 9, "magnetic_order": "antiferromagnetic"}, "notes_on_the_results": {"notes": ["Every transition is moved up by 1.62 eV, which makes the least direct gap 4.37 eV, as in HSE06. That is also its band gap, to within 0.02 eV.", "The transition across r²SCAN+U's least direct gap is forbidden or nearly so: its Kane energy 2|p|²/m is under 0.01 eV. No transition at that point up to 3.0 eV higher has a mean Kane energy of 1 eV.", "Some polarisation reaches 1 per μm at 4.45 eV, and at 5.10 eV all of them do, a spread of 0.65 eV. By axis, it is first reached at 5.10 eV along a, 4.45 eV along b and 4.47 eV along c. In between, the strongest absorption falls back to 0.68 per μm, at 4.78 eV.", "Up to 11 eV, the mean ε₂, smoothed by 0.1 eV, has 6 peaks, of which the lowest in energy and the most prominent are 0.26 at 4.6 eV, 3.1 at 5.7 eV, 2.3 at 6.5 eV and 2.4 at 7.8 eV.", "The remaining notes are on the crystal's structure and ground state.", "The crystal lies 9 meV per atom above another structure of this formula, one built by analogy with a form of KMnF₄, in space group Pbcm."]}, "run_times": {"this_property": ["HSE06 single point with band energies (24 atoms, 24 k-points, bands at 7 k-points, spin-polarised): 39 s on 16 vCPUs (AMD EPYC).", "r²SCAN+U single point with independent-particle optics (24 atoms, 120 k-points, 60-point k-mesh for the optics, 203 bands, k·p interpolation between the k-points, spin-polarised): 66 s on 16 vCPUs (AMD EPYC).", "r²SCAN+U single point with independent-particle optics (24 atoms, 120 k-points, 1 k-point for the optics, 59 empty bands, spin-polarised): 57 s on 16 vCPUs (Intel Xeon).", "Together these used 43 vCPU-minutes."]}}